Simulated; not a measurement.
{"formula": "Mo5B3", "space_group": "I4/mcm", "property": "shifts of the vibrations at Γ with pressure", "method": {"name": "harmonic modes at Γ, from force constants by perturbation theory in r²SCAN, in cells with 2% less and more volume, with the shape and atoms relaxed", "program": "The DFT code, with our own scripts for the modes and their slopes", "known_error": "In our only test on a metal, Sb, the slope was nearly twice the measured one, while in 14 insulators without moments, half of 62 measured slopes, all under 10 cm⁻¹ per GPa, were met within 0.4."}, "notes": ["A Grüneisen parameter is −d ln ν/d ln V, and a slope is that times the frequency over the bulk modulus, both at zero pressure and 0 K.", "In our tests, two codes' Grüneisen parameters differed by up to 0.15 for lines above 170 cm⁻¹, and mostly by up to 0.4 for those from 90 to 150, and none under 90 was compared. For a line near 90 cm⁻¹ that pressure softens fast, they were −5.9 and −4.4.", "In our tests on 20 non-magnetic metals in r²SCAN, 1.5 times the k-points along each axis changed the highest line's Grüneisen parameter by 3% or less in 18, and by 10 and 14% in the other two.", "The k-points can move a metal's low modes far: in our tests a denser mesh raised one by half in one metal, and made a large imaginary one real in another."], "caution": "Some of these results are doubtful; see the notes after them.", "structure": {"cell": {"a": 5.882, "c": 10.863}, "sites": [["Mo", "4c", 0, 0, 0], ["Mo", "16l", 0.1685, 0.6685, 0.1453], ["B", "4a", 0, 0, 0.25], ["B", "8h", 0.383, 0.883, 0]], "relaxed_in": "r²SCAN", "starting_structure": "a calculated one from the Open Quantum Materials Database"}, "values": {"highest_mode_slope_cm-1_per_GPa": 3.0, "highest_mode_gruneisen_parameter": 1.47, "least_gruneisen_parameter_of_modes_from_50_cm-1": 1.11, "modes": [{"frequency_cm-1": 137, "symmetry": "A2u", "allowed_in": "infrared", "gruneisen_parameter": 3.0, "slope_cm-1_per_GPa": 1.3, "kinetic_energy_and_motion": "Mo 98%"}, {"frequency_cm-1": 155, "symmetry": "A1u", "allowed_in": "neither Raman nor infrared", "gruneisen_parameter": 1.6, "slope_cm-1_per_GPa": 0.8, "kinetic_energy_and_motion": "Mo 100%"}, {"frequency_cm-1": 161, "symmetry": "B2u", "allowed_in": "neither Raman nor infrared", "gruneisen_parameter": 2.5, "slope_cm-1_per_GPa": 1.3, "kinetic_energy_and_motion": "Mo 100%"}, {"frequency_cm-1": 163, "symmetry": "B1u", "allowed_in": "neither Raman nor infrared", "gruneisen_parameter": 2.4, "slope_cm-1_per_GPa": 1.3, "kinetic_energy_and_motion": "Mo 99%"}, {"frequency_cm-1": 176, "symmetry": "Eg", "allowed_in": "Raman", "gruneisen_parameter": 1.77, "slope_cm-1_per_GPa": 1.0, "kinetic_energy_and_motion": "Mo 100%"}, {"frequency_cm-1": 179, "symmetry": "B1g", "allowed_in": "Raman", "gruneisen_parameter": 2.01, "slope_cm-1_per_GPa": 1.2, "kinetic_energy_and_motion": "Mo 99%"}, {"frequency_cm-1": 191, "symmetry": "B1u", "allowed_in": "neither Raman nor infrared", "gruneisen_parameter": 2.37, "slope_cm-1_per_GPa": 1.5, "kinetic_energy_and_motion": "Mo 96%"}, {"frequency_cm-1": 191, "symmetry": "Eg", "allowed_in": "Raman", "gruneisen_parameter": 1.67, "slope_cm-1_per_GPa": 1.0, "kinetic_energy_and_motion": "Mo 99%"}, {"frequency_cm-1": 193, "symmetry": "Eu", "allowed_in": "infrared", "gruneisen_parameter": 1.27, "slope_cm-1_per_GPa": 0.8, "kinetic_energy_and_motion": "Mo 99%"}, {"frequency_cm-1": 198, "symmetry": "Eu", "allowed_in": "infrared", "gruneisen_parameter": 1.53, "slope_cm-1_per_GPa": 1.0, "kinetic_energy_and_motion": "Mo 97%"}, {"frequency_cm-1": 199, "symmetry": "B2g", "allowed_in": "Raman", "gruneisen_parameter": 1.77, "slope_cm-1_per_GPa": 1.1, "kinetic_energy_and_motion": "Mo 100%"}, {"frequency_cm-1": 199, "symmetry": "A1g", "allowed_in": "Raman", "gruneisen_parameter": 2.28, "slope_cm-1_per_GPa": 1.5, "kinetic_energy_and_motion": "Mo 98%"}, {"frequency_cm-1": 211, "symmetry": "A2u", "allowed_in": "infrared", "gruneisen_parameter": 2.14, "slope_cm-1_per_GPa": 1.5, "kinetic_energy_and_motion": "Mo 100%"}, {"frequency_cm-1": 222, "symmetry": "A2g", "allowed_in": "neither Raman nor infrared", "gruneisen_parameter": 1.11, "slope_cm-1_per_GPa": 0.8, "kinetic_energy_and_motion": "Mo 90%"}, {"frequency_cm-1": 237, "symmetry": "Eg", "allowed_in": "Raman", "gruneisen_parameter": 2.21, "slope_cm-1_per_GPa": 1.7, "kinetic_energy_and_motion": "Mo 97%"}, {"frequency_cm-1": 248, "symmetry": "B2g", "allowed_in": "Raman", "gruneisen_parameter": 2.4, "slope_cm-1_per_GPa": 1.9, "kinetic_energy_and_motion": "Mo 99%"}, {"frequency_cm-1": 250, "symmetry": "Eu", "allowed_in": "infrared", "gruneisen_parameter": 1.64, "slope_cm-1_per_GPa": 1.3, "kinetic_energy_and_motion": "Mo 97%"}, {"frequency_cm-1": 261, "symmetry": "A1u", "allowed_in": "neither Raman nor infrared", "gruneisen_parameter": 2.08, "slope_cm-1_per_GPa": 1.8, "kinetic_energy_and_motion": "Mo 100%"}, {"frequency_cm-1": 263, "symmetry": "Eu", "allowed_in": "infrared", "gruneisen_parameter": 1.91, "slope_cm-1_per_GPa": 1.6, "kinetic_energy_and_motion": "Mo 97%"}, {"frequency_cm-1": 268, "symmetry": "A1g", "allowed_in": "Raman", "gruneisen_parameter": 2.17, "slope_cm-1_per_GPa": 1.9, "kinetic_energy_and_motion": "Mo 99%"}, {"frequency_cm-1": 347, "symmetry": "A2u", "allowed_in": "infrared", "gruneisen_parameter": 2.52, "slope_cm-1_per_GPa": 2.8, "kinetic_energy_and_motion": "B 97%; stretches Mo–B"}, {"frequency_cm-1": 370, "symmetry": "A2g", "allowed_in": "neither Raman nor infrared", "gruneisen_parameter": 2.42, "slope_cm-1_per_GPa": 2.9, "kinetic_energy_and_motion": "B 91%; stretches Mo–B"}, {"frequency_cm-1": 454, "symmetry": "Eu", "allowed_in": "infrared", "gruneisen_parameter": 2.27, "slope_cm-1_per_GPa": 3.3, "kinetic_energy_and_motion": "B 96%; stretches Mo–B"}, {"frequency_cm-1": 456, "symmetry": "Eg", "allowed_in": "Raman", "gruneisen_parameter": 2.28, "slope_cm-1_per_GPa": 3.4, "kinetic_energy_and_motion": "B 97%; stretches Mo–B"}, {"frequency_cm-1": 513, "symmetry": "Eu", "allowed_in": "infrared", "gruneisen_parameter": 1.44, "slope_cm-1_per_GPa": 2.4, "kinetic_energy_and_motion": "B 95%; shifts B₂ groups"}, {"frequency_cm-1": 540, "symmetry": "Eg", "allowed_in": "Raman", "gruneisen_parameter": 1.56, "slope_cm-1_per_GPa": 2.7, "kinetic_energy_and_motion": "B 99%; turns B₂ groups"}, {"frequency_cm-1": 552, "symmetry": "A1g", "allowed_in": "Raman", "gruneisen_parameter": 1.93, "slope_cm-1_per_GPa": 3.5, "kinetic_energy_and_motion": "B 97%; stretches B–B"}, {"frequency_cm-1": 556, "symmetry": "B1u", "allowed_in": "neither Raman nor infrared", "gruneisen_parameter": 1.58, "slope_cm-1_per_GPa": 2.8, "kinetic_energy_and_motion": "B 95%; shifts B₂ groups"}, {"frequency_cm-1": 558, "symmetry": "B2g", "allowed_in": "Raman", "gruneisen_parameter": 1.93, "slope_cm-1_per_GPa": 3.5, "kinetic_energy_and_motion": "B 99%; stretches B–B"}, {"frequency_cm-1": 558, "symmetry": "A2u", "allowed_in": "infrared", "gruneisen_parameter": 1.58, "slope_cm-1_per_GPa": 2.9, "kinetic_energy_and_motion": "B 95%; shifts B₂ groups"}, {"frequency_cm-1": 611, "symmetry": "B1g", "allowed_in": "Raman", "gruneisen_parameter": 1.54, "slope_cm-1_per_GPa": 3.1, "kinetic_energy_and_motion": "B 99%; turns B₂ groups"}, {"frequency_cm-1": 624, "symmetry": "Eu", "allowed_in": "infrared", "gruneisen_parameter": 1.53, "slope_cm-1_per_GPa": 3.1, "kinetic_energy_and_motion": "B 93%; shifts B₂ groups"}, {"frequency_cm-1": 631, "symmetry": "A2g", "allowed_in": "neither Raman nor infrared", "gruneisen_parameter": 1.47, "slope_cm-1_per_GPa": 3.0, "kinetic_energy_and_motion": "B 99%; turns B₂ groups"}], "bulk_modulus_GPa": 308, "percent_change_of_axes_for_1_percent_of_volume": {"a": 0.33, "c": 0.34}}, "ground_state": {"method": "r²SCAN", "program": "dft", "energy_above_hull_meV_per_atom": 24, "magnetic_order": "none"}, "notes_on_the_results": {"notes": ["If it's really a metal, free electrons largely hide the infrared lines.", "A separate calculation of its harmonic spectrum, by frozen waves, found no imaginary mode at its own wavevectors."]}, "run_times": {"this_property": ["r²SCAN relaxation in a fixed cell, 5 runs (16 atoms, 432 k-points): from 7 s to 14 s (both of those: 3 steps) on 16 vCPUs, summing to 53 s.", "r²SCAN DFPT Γ-point phonons with their ground state, 3 runs (16 atoms, 432 k-points): 9.2 to 23 min each on 16 vCPUs, summing to 42 min.", "Together these used 11 vCPU-hours."]}}